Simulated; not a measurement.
{"formula": "KCu2IBrCl", "space_group": "P2_1/m", "property": "refractive index and optical absorption", "method": {"name": "r²SCAN+rVV10 by independent particles, moved to HSE06's gap, without excitons, local fields, phonons or spin–orbit coupling", "program": "dft", "known_error": "In our tests on 54 crystals with direct gaps over 1.2 eV, it missed the refractive index measured below the gap by 3% on average, while Abbe numbers were about a quarter too high, and absorption near the edge was often only half the measured."}, "notes": ["If p, d or f levels of I form a band edge, spin–orbit coupling mixes them, which can brighten a weak or forbidden transition, though not one that parity forbids, and can shrink the spread between polarisations.", "The onsets share the error of HSE06's gap. In our tests on 80 compounds of Cu or Ag, HSE06 missed the measured gap by 0.35 eV on average, and was usually too narrow.", "The remaining notes are on the crystal's structure and ground state.", "r²SCAN binds monovalent Cu in halides too weakly against divalent Cu and the metal, by 0.3 to 0.5 eV for each Cu atom in our tests against measurement. So it makes the real CuCl, CuBr and CuI unstable, and halides with less Cu too stable.", "r²SCAN+rVV10 puts Cu's and Ag's filled d levels too high, so such a compound's gap is typically 1 to 2 eV too narrow, and can close."], "caution": "Some of these results are doubtful; see the notes after them.", "values": {"refractive_index_at_long_wavelengths": 1.98, "electronic_permittivity": 3.94, "refractive_index_at_589_nm": 2.05, "refractive_index_at_589_nm_by_polarisation": {"along b": 2.02, "at 45° from c": 2.02, "at 24° from a": 2.1}, "birefringence_at_long_wavelengths": 0.061, "birefringence_at_589_nm": 0.077, "abbe_number": 21, "onset_of_direct_absorption_at_1_per_μm_eV": 3.7, "onset_above_band_gap_eV": 0.29, "onset_of_direct_absorption_at_10_per_μm_eV": 4.29, "direct_absorption_at_589_nm_per_μm": 0, "efficiency_of_an_ideal_solar_cell_0.5_μm_thick_by_direct_absorption_percent": 0.8}, "structure": {"cell": {"a": 7.273, "b": 5.25, "c": 8.65, "beta": 110.85}, "sites": [["K", "2e", 0.149, 0.25, 0.369], ["Cu", "4f", 0.3907, 0.5012, 0.8495], ["I", "2e", 0.7297, 0.25, 0.9351], ["Br", "2e", 0.6086, 0.25, 0.3943], ["Cl", "2e", 0.1066, 0.25, 0.7175]], "relaxed_in": "r²SCAN+rVV10", "starting_structure": "a calculated one from the Open Quantum Materials Database"}, "ground_state": {"method": "r²SCAN+rVV10", "program": "dft", "energy_above_hull_meV_per_atom": 8, "magnetic_order": "none"}, "notes_on_the_results": {"notes": ["Every transition is moved up by 1.02 eV, which makes the least direct gap 3.41 eV, as in HSE06. That is also its band gap.", "The transition across r²SCAN+rVV10's least direct gap, at Γ, is weak: its Kane energy 2|p|²/m is 0.34 eV, as a mean over polarisations. The first transition at that point whose mean Kane energy is 1 eV or more lies 0.58 eV higher.", "Some polarisation reaches 1 per μm at 3.52 eV, and at 3.97 eV all of them do, a spread of 0.45 eV. The first polarisation lies at 49° from c and the last perpendicular to the ab plane, 30° apart.", "Up to 10 eV, the mean ε₂, smoothed by 0.1 eV, has 5 peaks, of which the lowest in energy and the most prominent are 2.9 at 4.7 eV, 3.0 at 5.7 eV, 5.7 at 7.9 eV and 5.7 at 8.8 eV.", "Spin–orbit coupling, which is left out, narrows the least direct gap by 0.09 eV, and may move the onsets by as much."]}, "run_times": {"this_property": ["HSE06 single point with band energies (12 atoms, 36 k-points, bands at 5 k-points): 26 s on 16 vCPUs (Intel Xeon).", "r²SCAN+rVV10 single point with independent-particle optics (12 atoms, 60 k-points, 30-point k-mesh for the optics, 135 bands, k·p interpolation between the k-points): 2.4 min on 4 vCPUs (Intel Xeon).", "r²SCAN+rVV10 single point with independent-particle optics (12 atoms, 60 k-points, 1 k-point for the optics, 22 empty bands): 69 s on 4 vCPUs (Intel Xeon).", "Together these used 21 vCPU-minutes."]}}